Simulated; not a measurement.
{"formula": "TlIrIO6", "space_group": "P312", "property": "effective masses", "method": {"name": "r²SCAN without spin–orbit coupling or phonons, as the bare bands' conductivity masses, averaged over each edge's carriers at 300 K", "program": "The DFT code and BoltzTraP2 26.3.1"}, "notes": ["A carrier's mass is the harmonic mean over directions.", "The distance to the next band is the least at one k-point, among the states within 0.1 eV of the edge.", "The masses are averaged over magnetic domains.", "Spin–orbit coupling on its heavy atoms can change the masses markedly.", "The moments are held in their order, which a real crystal may have lost at 300 K. Another order, even of nearly the same energy, can halve or double a heavy mass.", "Values are capped at 50 mₑ. A heavier mass is only rough, and the interpolation's noise can make it far too light.", "The remaining notes are on the crystal's structure and ground state.", "The magnetic orders were compared without spin–orbit coupling, which is strong on Ir, and can change which is lowest.", "r²SCAN can choose the wrong magnetic order, or give one to a crystal that really has none."], "caution": "Some of these results are doubtful; see the notes after them.", "structure": {"cell": {"a": 5.228, "c": 6.205}, "sites": [["Tl", "1a", 0, 0, 0], ["Ir", "1d", "1/3", "2/3", 0.5], ["I", "1f", "2/3", "1/3", 0.5], ["O", "6l", 0.3781, 0.0072, 0.6732]], "relaxed_in": "r²SCAN", "starting_structure": "a calculated one, made by putting other elements into a structure from the Materials Project or the Crystallography Open Database and relaxing it with the learned potential PET-OMat"}, "values": {"electron_mass_mₑ": 5.8, "electron_masses_by_direction_mₑ": {"in the ab plane": 3.9, "along c": "over 50"}, "electron_density_of_states_mass_mₑ": 7.2, "effective_density_of_conduction_states_at_300_K_per_cm3": 4.8e+20, "distance_to_the_next_conduction_band_of_its_spin_eV": 1.4, "hole_mass_mₑ": 3.6, "hole_masses_by_direction_mₑ": {"in the ab plane": 2.4, "along c": "over 50"}, "hole_density_of_states_mass_mₑ": 3.9, "effective_density_of_valence_states_at_300_K_per_cm3": 1.9e+20, "distance_to_the_next_valence_band_of_its_spin_eV": 0.2}, "ground_state": {"method": "r²SCAN", "program": "dft", "energy_above_hull_meV_per_atom": 102, "magnetic_order": "antiferromagnetic"}, "notes_on_the_results": {"notes": ["Electrons: 3.89 mₑ in the ab plane and 260 along c, with a harmonic mean of 5.80. Their density-of-states mass, with all bands and valleys, is 7.17 mₑ. At the edge's own wavevector, the next band of its spin lies 1.43 eV higher. Among the states within 0.1 eV of the edge, that vertical distance falls to about 1.40 eV.", "Holes: 2.40 mₑ in the ab plane and 130 along c, with a harmonic mean of 3.57. Their density-of-states mass, with all bands and valleys, is 3.89 mₑ. At the edge's own wavevector, the next band of its spin lies 0.25 eV lower. Among the states within 0.1 eV of the edge, that vertical distance falls to about 0.20 eV.", "The gap of these bands, 0.34 eV, is well under HSE06's, 1.54, so their edges may be other states than the real ones, or have other shapes.", "The magnetic cell is twice as large as the crystal's primitive cell. That folds the bands, so the next band can be the same one, brought from another wavevector.", "The remaining notes are on the crystal's structure and ground state.", "A distortion to a lower symmetry strains the crystal by up to 1.8% and shifts atoms by up to 0.06 Å, which is averaged out in the structure that is given.", "Without a U, the gap in r²SCAN of a compound with moments on an open d shell can be several times too narrow."], "on_the_method": {"known_error": "We have no test on magnets or on bands as narrow as its electrons' and holes', whose masses depend strongly on the functional, and whose real carriers often hop as small polarons."}}, "run_times": {"this_property": ["r²SCAN single point with band energies, 5 runs (18 atoms, 147 k-points, spin-polarised): from 28 s (bands at 1 k-point) to 2.0 min (bands at 320 k-points) on 16 vCPUs (Intel Xeon), summing to 5.6 min.", "BoltzTraP2, band interpolation and Boltzmann transport (18 atoms, 8 bands, 318 irreducible k-points): 4 s on 4 vCPUs (AMD EPYC).", "Together these used 90 vCPU-minutes."]}}